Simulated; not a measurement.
{"formula": "Fe4Rh3Pt", "space_group": "Pmma", "property": "plasma frequency and Fermi velocity", "method": {"name": "r²SCAN", "program": "The DFT code and BoltzTraP2 26.3.1", "known_error": "In our tests on 28 metals, its plasma frequencies missed the measured ones by 13% in the median and were mostly too high, most of all in the magnets Fe and FeSn, at 1.7 and 2.6 times the measured."}, "notes": ["BoltzTraP2 interpolated the bands from 1104 irreducible k-points. The sums over the Fermi surface are at 300 K, without spin–orbit coupling. The plasma frequency is Drude's, unscreened. All electrons are taken to have one mean free path λ, which isn't calculated. Correlations that make electrons heavier are left out.", "These are the figures of the magnetic order that is given, and can change much with that order.", "The remaining notes are on the crystal's structure and ground state.", "r²SCAN puts the magnetic metals Cr, Fe and Co too low in energy beside many of their compounds, so one that has been made can seem unstable, most of all where that element is among its competing phases.", "The magnetic orders were compared without spin–orbit coupling, which is strong on Rh, and can change which is lowest.", "r²SCAN can give a metal moments that are too large, or that the real one lacks, and can choose the wrong order."], "structure": {"cell": {"a": 8.595, "b": 5.835, "c": 4.334}, "sites": [["Fe", "4g", 0, 0.2497, 0], ["Fe", "4k", 0.25, 0.2476, 0.4567], ["Rh", "2c", 0, 0, 0.5], ["Rh", "2e", 0.25, 0, 0.9651], ["Rh", "2f", 0.25, 0.5, 0.9468], ["Pt", "2d", 0, 0.5, 0.5]], "relaxed_in": "r²SCAN", "starting_structure": "a calculated one from the Alexandria database"}, "values": {"plasma_frequency_eV": 4.69, "rms_fermi_velocity_1e5_m_per_s": 3.78, "resistivity_times_mean_free_path_1e-16_ohm_m2": 13.3, "lowest_plasma_frequency_eV": 4.5, "highest_plasma_frequency_eV": 4.86, "resistivity_times_mean_free_path_along_best_axis_1e-16_ohm_m2": 11.1, "resistivity_times_mean_free_path_along_worst_axis_1e-16_ohm_m2": 15.6, "spin_polarisation_of_current_percent": 66}, "ground_state": {"method": "r²SCAN", "program": "dft", "energy_above_hull_meV_per_atom": 45, "magnetic_order": "ferromagnetic"}, "notes_on_the_results": {"notes": ["The plasma frequency is 4.86 eV along b, 4.71 along a and 4.50 along c, with a root mean square of 4.69.", "The resistivity times λ is 11.1 × 10⁻¹⁶ Ω m² along b, 13.8 along a and 15.6 along c, with a harmonic mean of 13.3.", "The mean plasma frequency is 4.27 eV for the majority spin and 1.94 eV for the minority spin, which add in squares. In these sums the two spins have 0.10 and 0.70 states per eV and atom, with root-mean-square velocities of 9.73 and 1.67 × 10⁵ m/s. With one relaxation time, the current's spin polarisation is 66%, in favour of the majority spin."]}, "run_times": {"this_property": ["r²SCAN single point with band energies, 15 runs (16 atoms, 384 k-points, spin-polarised): from 39 s (bands at 160 k-points) to 1.8 min (bands at 221 k-points) on 16 vCPUs, summing to 21 min.", "BoltzTraP2, band interpolation and Boltzmann transport, 4 runs (16 atoms): from 30 s (23 bands, 430 irreducible k-points) to 41 s (23 bands, 1,104 irreducible k-points) on 4 vCPUs (AMD EPYC), summing to 2.4 min.", "Together these used 5.6 vCPU-hours."]}}